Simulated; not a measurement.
{"formula": "SnBi3Sb4", "space_group": "Amm2", "property": "Mössbauer parameters", "of": {"nucleus": "119Sn"}, "method": {"name": "r²SCAN+rVV10", "program": "dft", "known_error": "In our tests its isomer shifts missed 27 measured ones by 0.12 mm/s on average, and its splittings were typically a quarter off, and too large for tin(II)."}, "notes": ["The parameters are for atoms at rest. Velocities are for the γ ray of 23.87 keV. The splitting has the sign of eQVzz, for the excited level's tabulated quadrupole moment Q of −132 mb (Stone, IAEA, INDC(NDS)-0833, 2021).", "The isomer shift is against CaSnO₃ or SnO₂, from the density at the nucleus by a straight line that is fitted to the measured shifts of 27 sites. How well it ranks similar crystals hasn't been tested.", "Spin–orbit coupling is left out, which can move the gradients at and beside Sn, Bi and Sb. In our tests it moved some heavy elements' by next to nothing, and Bi's in Bi₂Se₃ by over half."], "values": {"sites": {"Sn": {"isomer_shift_mm_per_s": 2.53, "quadrupole_splitting_mm_per_s": -0.36, "Vzz_1e21_V_per_m2": 4.33, "asymmetry": 0.26, "Vzz_axis": "along b (towards a neighbouring Sb)"}}}, "structure": {"cell": {"a": 4.374, "b": 12.459, "c": 9.392}, "sites": [["Sn", "2a", 0, 0, 0], ["Bi", "2a", 0, 0, 0.4988], ["Bi", "4e", 0.5, 0.2496, 0.2486], ["Sb", "2b", 0.5, 0, 0.2043], ["Sb", "2b", 0.5, 0, 0.7166], ["Sb", "4d", 0, 0.245, 0.9625]], "relaxed_in": "r²SCAN+rVV10", "starting_structure": "a calculated one from the Alexandria database"}, "ground_state": {"method": "r²SCAN+rVV10", "program": "dft", "energy_above_hull_meV_per_atom": 24, "magnetic_order": "none"}, "notes_on_the_results": {"notes": ["By Löwdin's projections, Sn's valence shell holds 1.62 s and 2.39 p electrons, of which the p orbital along the axis of Vzz holds 0.78 electrons, and the two across it 0.80 each on average. These counts move charge from anions to cations, so they compare only between sites with like neighbours, and to about 0.03 electron. In our tests an imbalance of under 0.2 electron followed the gradient poorly. In a few test crystals an s electron was worth about +3.6 mm/s of shift, and a p electron −0.4."]}, "run_times": {"this_property": ["r²SCAN+rVV10 single point with electric field gradients, 2 runs (8 atoms): 18 s (768 k-points) and 32 s (1,620 k-points) on 16 vCPUs (AMD EPYC).", "r²SCAN+rVV10 single point (8 atoms, 336 k-points): 40 s on 4 vCPUs (AMD EPYC).", "Together these used 16 vCPU-minutes."]}}